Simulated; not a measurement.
{"formula": "PrFe4Sb12", "space_group": "Im-3", "property": "surface energy and work function", "of": {"face": "(1 1 1)", "terminations": ["half a plane of Fe, with 3 Sb at 0.40 Å beneath it as cut", "half a plane of Fe, with 3 Sb at 0.40 Å beneath it as cut"]}, "method": {"name": "r²SCAN on a slab", "program": "our DFT code", "known_error": "In our r²SCAN tests on four faces of Fe and Ni, work functions were 0.25 to 1.0 eV too low, and Fe's mean surface energy matched measurement; other magnets' are untested."}, "notes": ["The slab was started in the crystal's magnetic order, and no other was tried at the face.", "The surface stress is rough: in our test on one face of a metal, it went from 0.8 to 1.9 N/m with the mesh and the thickness.", "The moments are sizes, for each element's outermost atoms, however deep those lie. Each is within a sphere whose radius is about 0.4 of its atom's shortest bond, so a change in that bond at the face changes the value by that alone.", "The cut leaves half of one plane on each side, and a face that ends in a whole plane can have very different values.", "The slab's two sides end in the same planes, but their atoms may lie differently, so its energy and stress are their means, and any pair of numbers has one for each.", "The slab is bare and stoichiometric. A learned potential (PET-OMat) chose its cut and starting positions, from which r²SCAN relaxed it, with its middle held. A reconstruction may have been missed, and no other thickness was tried.", "The values leave out spin–orbit coupling.", "The remaining notes are on the crystal's structure and ground state.", "Pr is calculated as trivalent, with its 4f electrons held in the core, so their moment and levels are left out. Its PAW file is pslibrary's, regenerated with an added f projector that was set by agreement with VASP.", "r²SCAN puts the magnetic metals Cr, Fe and Co too low in energy beside many of their compounds, so one that has been made can seem unstable, most of all where that element is among its competing phases.", "The ground state's values with spin–orbit coupling are our DFT code's without it, plus the changes that VASP finds in r²SCAN, since our DFT code can't add it with our PAW files that hold 4f electrons in the core.", "r²SCAN can give a metal moments that are too large, or that the real one lacks, and can choose the wrong order."], "caution": "Some of these results are doubtful; see the notes after them.", "structure": {"cell": {"a": 9.18}, "sites": [["Pr", "2a", 0, 0, 0], ["Fe", "8c", 0.25, 0.25, 0.25], ["Sb", "24g", 0, 0.1608, 0.3358]], "relaxed_in": "r²SCAN", "starting_structure": "a calculated one from the Materials Project", "slab": {"atoms": 68, "thickness_A": 10.6, "surface_cell": {"a": 12.98, "b": 12.98, "gamma": 60.0}}}, "values": {"mean_surface_energy_J_per_m2": 0.87, "work_function_eV": [4.28, 4.43], "mean_tensile_surface_stress_averaged_over_directions_N_per_m": 0.4, "outer_atoms_move_out_from_slab_middle_A": [{"Fe": {"least": -1.92, "greatest": -0.26}}, {"Fe": -1.89}], "moment_within_spheres_of_topmost_atoms_μB": [{"Fe": 2.87}, {"Fe": 2.7}], "their_moment_within_spheres_in_the_crystal_μB": [{"Fe": 1.23}, {"Fe": 1.23}]}, "ground_state": {"method": "r²SCAN", "program": "our DFT code", "energy_above_hull_meV_per_atom": 60, "magnetic_order_without_4f_moments": "antiferromagnetic"}, "notes_on_the_results": {"notes": ["Those differ slightly, which adds to the error of any difference between the runs, and can by itself fail a check.", "Relaxing forms new Fe–Fe bonds of 2.66 Å.", "It moves Fe atoms by up to 2.4 Å, so the values are of a face that has rearranged, and may no longer end as it was cut.", "The cut breaks 8.2 Fe–Sb (2.56 Å), 8.2 Sb–Sb (2.95 to 3.01 Å) and 4.1 Pr–Sb (3.42 Å) bonds per nm², for the two new faces together.", "Another cut of this face gives 0.87 J/m², as the mean of its two sides.", "Another cut of this face gives 0.84 J/m², as the mean of its two sides."]}, "run_times": {"this_property": ["The learned potential PET-OMat, first guess at the structure, which DFT may not use (34 atoms): 9 s on 4 vCPUs (AMD EPYC).", "The learned potential PET-OMat, screening and relaxations of candidate slabs, 3 runs (at most 96 atoms): from 89 s (1 face) to 2.2 min (3 faces) on 16 vCPUs (Intel Xeon), summing to 5.3 min.", "Our DFT code, r²SCAN relaxation in a fixed cell, 6 runs (68 atoms, spin-polarised, cell with vacuum): from 5.5 min (9 k-points, 7 steps) to 42 min (9 k-points, 30 steps) on 16 vCPUs, summing to 1.9 h.", "Our DFT code, r²SCAN single point, 8 runs (spin-polarised): from 5.3 min (68 atoms, 25 k-points, cell with vacuum) to 16 min (68 atoms, 30 k-points, cell with vacuum) on 16 vCPUs (AMD EPYC), summing to 75 min.", "Our DFT code, r²SCAN single point (68 atoms, 25 k-points, spin-polarised, cell with vacuum): 13 min on 32 vCPUs (AMD EPYC).", "Together these used 58 vCPU-hours.", "These runs were for 6 cuts of its faces together."]}}